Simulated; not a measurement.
{"formula": "Sr2AgAu3Sb4", "space_group": "P-4m2", "property": "electric field gradients and quadrupole couplings", "method": {"name": "r²SCAN+rVV10", "program": "dft", "known_error": "These runs use's own PAW data, which differ from the ground state's."}, "notes": ["The gradients are for atoms at rest. Vzz is the tensor's principal value of largest size. A coupling is the size of eQVzz/h, for the isotope's tabulated quadrupole moment Q (Stone, IAEA, INDC(NDS)-0833, 2021). A site's number counts its element's sites in the structure's order.", "Spin–orbit coupling is left out, which can move the gradients at and beside Au and Sb. In our tests it moved some heavy elements' by next to nothing, and Bi's in Bi₂Se₃ by over half."], "caution": "Some of these results are doubtful; see the notes after them.", "values": {"sites": {"Sr": {"Vzz_1e21_V_per_m2": 1.49, "asymmetry": 0.11, "isotope": "87Sr", "quadrupole_coupling_size_MHz": 11.0, "highest_NQR_line_MHz": 1.83}, "Ag": {"Vzz_1e21_V_per_m2": -3.08, "asymmetry": 0.0}, "Au1": {"Vzz_1e21_V_per_m2": -6.94, "asymmetry": 0.0, "Vzz_axis": "along c", "isotope": "197Au", "quadrupole_coupling_size_MHz": 91.8, "highest_NQR_line_MHz": 45.9}, "Au2": {"Vzz_1e21_V_per_m2": -14.0, "asymmetry": 0.03, "Vzz_axis": "along c (towards a neighbouring Sb)", "isotope": "197Au", "quadrupole_coupling_size_MHz": 185, "highest_NQR_line_MHz": 92.7}, "Sb1": {"Vzz_1e21_V_per_m2": -21.7, "asymmetry": 0.0, "isotope": "121Sb", "quadrupole_coupling_size_MHz": 285, "highest_NQR_line_MHz": 85.4}, "Sb2": {"Vzz_1e21_V_per_m2": -22.5, "asymmetry": 0.0, "isotope": "121Sb", "quadrupole_coupling_size_MHz": 296, "highest_NQR_line_MHz": 88.8}, "Sb3": {"Vzz_1e21_V_per_m2": -10.0, "asymmetry": 0.09, "isotope": "121Sb", "quadrupole_coupling_size_MHz": 132, "highest_NQR_line_MHz": 39.4}}}, "structure": {"cell": {"a": 4.683, "c": 11.611}, "sites": [["Sr", "2g", 0, 0.5, 0.2397], ["Ag", "1a", 0, 0, 0], ["Au", "1b", 0.5, 0.5, 0], ["Au", "2g", 0, 0.5, 0.6394], ["Sb", "1c", 0.5, 0.5, 0.5], ["Sb", "1d", 0, 0, 0.5], ["Sb", "2g", 0, 0.5, 0.8667]], "relaxed_in": "r²SCAN+rVV10", "starting_structure": "a calculated one from the Alexandria database"}, "ground_state": {"method": "r²SCAN+rVV10", "program": "dft", "energy_above_hull_meV_per_atom": 64, "magnetic_order": "none"}, "notes_on_the_results": {"notes": ["By Löwdin's projections in the DFT code, Au1's d orbitals hold 9.72 electrons, and dxy + dx²−y² − (dxz + dyz)/2 − dz² is +0.02, with z along the axis of Vzz; Au2's d orbitals hold 9.65 electrons, and dxy + dx²−y² − (dxz + dyz)/2 − dz² is +0.02, with z along the axis of Vzz. These counts move charge from anions to cations, so they compare only between sites with like neighbours, and to about 0.03 electron. A positive imbalance makes Vzz more positive, but uneven p orbitals, which aren't counted, often outweigh it.", "The gradient at Au1 and Au2 is less sure than the known error says. Those of linear gold(I) were 11 to 38% too small, and those of square-planar gold(III) up to 1.9 mm/s off, most of all where the measured one is near zero.", "At Sr, Ag, Sb1, Sb2 and Sb3, a coarser mesh of k-points may change the gradient by up to a quarter, or by 0.04 × 10²¹ V/m² where it is small."]}, "run_times": {"this_property": ["r²SCAN+rVV10 single point with electric field gradients (10 atoms, 1,568 k-points): 2.5 min on 4 vCPUs (Intel Xeon).", "r²SCAN+rVV10 single point with electric field gradients on a coarser k-mesh as a check (10 atoms, 726 k-points): 74 s on 4 vCPUs (Intel Xeon).", "r²SCAN+rVV10 single point (10 atoms, 384 k-points): 67 s on 4 vCPUs (AMD EPYC).", "Together these used 19 vCPU-minutes."]}}